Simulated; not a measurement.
{"formula": "NaCl", "space_group": "Fm-3m", "property": "relaxed structure and ground state", "method": {"name": "r²SCAN+rVV10", "program": "dft", "in_general": "The crystal is relaxed with density functional theory in a plane-wave PAW code, using r²SCAN+rVV10, with spin. That is r²SCAN, a meta-GGA functional, with the nonlocal rVV10 term for dispersion forces. DFT starts from a learned potential's guess (PET-MAD or PET-OMat) where that lies near the starting structure, and from the starting structure too where the guess goes far. A few collinear magnetic orders are tried wherever a moment survives, and the relaxation keeps the starting symmetry unless such an order lowers it. All this is at 0 K, for perfectly ordered crystals, without zero-point energy, spin–orbit coupling or a Hubbard U."}, "structure": {"cell": {"a": 5.567}, "sites": [["Na", "4a", 0, 0, 0], ["Cl", "4b", 0.5, 0.5, 0.5]], "relaxed_in": "r²SCAN+rVV10", "starting_structure": "a measured one from the Crystallography Open Database", "before_relaxation": {"space_group": "Fm-3m", "cell": {"a": 5.639}, "sites": [["Na", "4a", 0, 0, 0], ["Cl", "4b", 0.5, 0.5, 0.5]]}}, "values": {"volume_Å3_per_atom": 21.57, "density_g_per_cm3": 2.25, "formation_energy_eV_per_atom": -2.147, "cohesive_energy_eV_per_atom": 3.37, "band_gap_eV": 5.98, "least_direct_gap_eV": 5.98, "magnetic_order": "none"}, "measured": ["Measured at 295 K: a = 5.639 Å (Jürgens et al., Inorganic Chemistry, 2000; COD 4300180). The relaxed volume is 3.8% smaller."], "notes_on_the_results": {"notes": ["Relaxed NaCl: space group Fm-3m, 2 atoms in the primitive cell, 21.57 Å³ per atom, 2.25 g/cm³", "Neighbours: Na has 6 Cl at 2.78 Å [NaCl₆ octahedron]. Cl has 6 Na at 2.78 Å. The shortest Na–Na distance is 3.94 Å.", "Formation energy: −2.147 eV per atom, from bcc Na (space group Im-3m) and Cl₂ molecules.", "Cohesive energy: 3.37 eV per atom, from free atoms. The elements' own are Na 1.13, Cl 1.31. The calculated values leave out spin–orbit coupling.", "Magnetism: no moments survive from a start with parallel spins.", "Band gap (r²SCAN+rVV10): 5.98 eV, direct, at Γ."]}, "run_times": {"this_calculation": ["r²SCAN+rVV10 single point, 2 runs (2 atoms): 2 s (1,024 k-points) and 3 s (6×6×6 k-mesh, spin-polarised) on 4 vCPUs (Intel Xeon).", "r²SCAN+rVV10 relaxation (2 atoms, 6×6×6 k-mesh, 4 steps): 4 s on 4 vCPUs (Intel Xeon).", "r²SCAN+rVV10 single point with band energies, 2 runs (2 atoms, 6×6×6 k-mesh): 1 s (bands at 2 k-points) and 2 s (bands at 68 k-points) on 4 vCPUs (Intel Xeon).", "Together these used 48 vCPU-seconds."]}}